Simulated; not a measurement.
{"formula": "Ta3MoS8", "space_group": "Cm", "property": "orbital make-up of the electronic states", "method": {"name": "r²SCAN+rVV10, with Löwdin's projections of the states", "program": "our DFT code", "known_error": "In our tests on 61 crystals, our DFT code and VASP agreed within 0.05 eV on a centre and 1 point on a share nine times in ten, but another choice of orbitals often changes a share by 10 to 60% of itself, and typically moves a centre by 0.1 eV, or by 0.3 for an early metal's d and 0.7 for a metal's p."}, "notes": ["Our DFT code projects the states on free atoms' orbitals, made orthogonal by Löwdin's method, and our own script averages over energy, so counts and shares are approximate.", "A shell's centre is the mean energy of the middle 80% of its filled states, over all its element's atoms, and its marks are the means around their 10% and 90% points. Its count includes its share of the bonds, so a formally empty shell has one too.", "Energies are from the Fermi level, and states are counted down to −17 eV. A shell may have gaps between its marks, so its centre is a mean and needn't be a level. Weight in a distant band can pull a mark far out, and the centre too.", "Densities of states are of both spins, and are converged to about 5%, except beside narrow peaks and in dips. Those at the Fermi level are averaged over about 0.1 eV, so beside a steep edge they take in its tail.", "The rest of the states lies in shells that aren't named, such as most elements' outer s, or in no orbital, as between the atoms. Most metals' empty p shells aren't projected on, so their neighbours' counts and shares take in part of that weight.", "These states are calculated without spin–orbit coupling, which would split Ta 5d.", "The remaining notes are on the crystal's structure and ground state.", "The magnetic orders were compared without spin–orbit coupling, which is strong on Ta, and can change which is lowest.", "r²SCAN+rVV10 can give a metal moments that are too large, or that the real one lacks, and can choose the wrong order."], "structure": {"cell": {"a": 24.532, "b": 3.295, "c": 5.704, "beta": 94.47}, "sites": [["Ta", "2a", 0, 0, 0], ["Ta", "2a", 0.2502, 0, 0.7447], ["Ta", "2a", 0.4999, 0, 0.5018], ["Mo", "2a", 0.7503, 0, 0.2501], ["S", "2a", 0.0638, 0, 0.3541], ["S", "2a", 0.1883, 0, 0.0645], ["S", "2a", 0.3124, 0, 0.106], ["S", "2a", 0.4358, 0, 0.8114], ["S", "2a", 0.5644, 0, 0.8545], ["S", "2a", 0.6872, 0, 0.5574], ["S", "2a", 0.8135, 0, 0.5997], ["S", "2a", 0.9362, 0, 0.3109]], "relaxed_in": "r²SCAN+rVV10", "starting_structure": "a calculated one from the Materials Project"}, "values": {"filled_shells": {"Ta 5d": {"electrons_per_atom": 3.8, "centre_eV": null, "lower_mark_eV": null, "upper_mark_eV": -0.4}, "Mo 4d": {"electrons_per_atom": 5.1, "centre_eV": -2.89, "lower_mark_eV": null, "upper_mark_eV": -0.4}, "S 3p": {"electrons_per_atom": 4.4, "centre_eV": -3.2, "lower_mark_eV": -5.4, "upper_mark_eV": -1.3}}, "states_at_the_fermi_level_per_eV_per_atom": 0.23, "mean_states_per_eV_per_atom_in_ranges_from_the_fermi_level": {"−1.5 to 0 eV": 0.51, "−0.3 to 0 eV": 0.46, "0 to 0.3 eV": 0.28, "0 to 1.5 eV": 0.17}, "shares_at_the_fermi_level_percent": {"Ta 5d": 47, "Mo 4d": 27, "S 3p": 21, "the rest": 5}, "states_at_the_fermi_level_per_eV_per_atom_of_its_element": {"Ta 5d": 0.43, "Mo 4d": 0.75, "S 3p": 0.074}}, "ground_state": {"method": "r²SCAN+rVV10", "program": "our DFT code", "energy_above_hull_meV_per_atom": 7, "magnetic_order": "antiferromagnetic"}, "notes_on_the_results": {"notes": ["Part of Ta 5d lies far down, among the s bands, which pull its lower mark down to −9.9 eV, and can pull its centre too, which comes out at −3.42 eV, so neither is given as a value.", "Part of Mo 4d lies far down, among the s bands, which pull its lower mark down to −7.9 eV, so that isn't given as a value.", "Within 1.5 eV of the Fermi level the density of states, per eV and atom and averaged over about 0.1 eV, is highest (1.01) at the lower end of that range. Within 1.5 eV of the Fermi level it is lowest (0.015) at the upper end of that range."]}, "run_times": {"this_property": ["Our DFT code, r²SCAN+rVV10 single point with density of states, 2 runs (24 atoms, 484 k-points, 2,800-point k-mesh for the density of states, spin-polarised): 16 to 19 min each on 16 vCPUs (AMD EPYC)."]}}